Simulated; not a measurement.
{"formula": "C12H10CdCl2N2O6", "space_group": "P2_1/c", "property": "spin–orbit splittings at the band edges", "method": {"name": "r²SCAN with spin–orbit coupling", "program": "dft", "known_error": "In our tests on 11 semiconductors with no atom heavier than tellurium, r²SCAN's split-off energies were typically 5% under the measured ones (in Carrier and Wei, arXiv:cond-mat/0403409), while its gaps are usually too narrow, and its spin splittings have had only one test against measurement (Sakano et al., arXiv:1205.3005)."}, "notes": ["The bands, and so the gap, were made self-consistent with spin–orbit coupling, with no atom moved.", "The crystal has an inversion, which with time reversal keeps every level twofold, so no band's spins are split.", "Coordinates of k are in the reciprocal axes of the conventional cell.", "The remaining notes are on the crystal's structure and ground state.", "The gap in r²SCAN+rVV10 is typically 20 to 30% too narrow, by our tests."], "values": {"r²SCAN_gap_without_the_coupling_eV": 3.62, "r²SCAN_gap_with_the_coupling_eV": 3.61, "valence_top_at": "zone-boundary point k = (0.5, 0, 0)", "conduction_bottom_at": "zone-boundary point k = (0.5, 0, 0)", "valence_spin_splitting_meV": 0, "valence_spin_splitting_coefficient_α_eV_Å": 0, "conduction_spin_splitting_meV": 0, "conduction_spin_splitting_coefficient_α_eV_Å": 0}, "structure": {"cell": {"a": 5.531, "b": 9.171, "c": 15.046, "beta": 104.8}, "sites": [["N", "4e", 0.1755, 0.1924, 0.1003], ["H", "4e", 0.0585, 0.6374, 0.3179], ["H", "4e", 0.2787, 0.6976, 0.6031], ["H", "4e", 0.4161, -0.0074, 0.771], ["H", "4e", 0.4246, 0.2343, 0.5272], ["H", "4e", 0.5054, 0.6138, 0.5793], ["Cd", "2a", 0, 0, 0], ["C", "4e", 0.0591, 0.1682, 0.8192], ["C", "4e", 0.085, 0.2122, 0.1735], ["C", "4e", 0.1684, 0.178, 0.7377], ["C", "4e", 0.3504, 0.2157, 0.5863], ["C", "4e", 0.3485, 0.0814, 0.7237], ["C", "4e", 0.4372, 0.1011, 0.6462], ["O", "4e", 0.1331, 0.7402, 0.683], ["O", "4e", 0.174, 0.086, 0.8852], ["O", "4e", 0.3356, 0.6506, 0.5524], ["Cl", "4e", 0.338, 0.0138, 0.3758]], "relaxed_in": "r²SCAN+rVV10", "starting_structure": "a measured one from the Crystallography Open Database"}, "ground_state": {"method": "r²SCAN+rVV10", "program": "dft", "energy_above_hull_meV_per_atom": 245, "magnetic_order": "none"}, "notes_on_the_results": {"notes": ["Without the coupling, neither edge is a threefold level that lies clear of the other bands, so no split-off energy is given."]}, "run_times": {"this_property": ["r²SCAN single point, 2 runs (66 atoms): 7 s (16 k-points) and 27 s (60 k-points) on 16 vCPUs (AMD EPYC).", "r²SCAN single point with band energies, 2 runs (66 atoms, 16 k-points): 18 s (bands at 20 k-points) and 34 s (bands at 63 k-points) on 16 vCPUs (AMD EPYC).", "r²SCAN+SOC single point with band energies (66 atoms, 16 k-points, with a search for the band edges over many further k-points): 45 s on 16 vCPUs (AMD EPYC).", "Together these used 35 vCPU-minutes."]}}